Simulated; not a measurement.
{"formula": "CoNi2", "space_group": "Cmcm", "property": "relaxed structure and formation energy", "method": {"name": "r²SCAN", "program": "dft", "known_error": "On magnetic metals in our tests, it missed measured formation enthalpies by 0.08 eV per atom and volumes by 2% on average. Its competing phases and elements may have used any of our builds. Put on one zero, their energies agreed within 0.13 meV per atom in nine of ten, but about one magnetic run in fifty ended in another state."}, "notes": ["A learned potential took the relaxation's first steps, and DFT finished it. No distortion of lower symmetry was looked for, except any that an order of spins or orbitals brings, so the crystal may be unstable against one.", "The hull is built from a list of measured and predicted phases of these elements, in the same method. Most of those were relaxed by a learned potential and then loosely by DFT, which in a few left the potential's cell as it was.", "In our tests the cohesive energies of 22 transition metals missed by 0.4 eV per atom on average, and a compound carries its elements' errors in proportion.", "The states at the Fermi level are averaged over about 0.1 eV.", "A label such as Ni1 counts that element's sites, in the structure's order.", "The formation energy is relative to ferromagnetic fcc Co (lower in r²SCAN than its usual form) and ferromagnetic fcc Ni.", "r²SCAN puts the magnetic metals Cr, Fe and Co too low in energy beside many of their compounds, so one that has been made can seem unstable, most of all where that element is among its competing phases. In our tests, the formation energies of CoSb, Co₂P, Zr₂Co, HfCo₂, FeGe, FeSi and Cr₃Si lay about 0.1 to 0.2 eV per atom above measured ones, but those of Pt's alloys with Cr or Fe (CrPt₃, FePt, FePt₃ and Fe₃Pt) lay about as far below.", "r²SCAN can give a metal moments that are too large, or that the real one lacks, and can choose the wrong order."], "values": {"formation_energy_eV_per_atom": -0.003, "energy_above_hull_meV_per_atom": 14, "cohesive_energy_eV_per_atom": 4.68, "band_gap_eV": 0.0, "states_at_fermi_level_per_eV_per_atom": 0.88, "unenhanced_sommerfeld_coefficient_mJ_per_K2_per_mol_of_atoms": 2.07, "density_g_per_cm3": 9.21, "volume_Å3_per_atom": 10.59, "magnetic_order": "ferromagnetic", "kind_of_order_is_decided_in_this_method": true, "net_moment_μB_per_formula_unit": 3.35, "dimensions_of_bonding": 3, "is_polar": false, "nearest_neighbours_Å": {"Co–Co": 2.42, "Ni–Ni": 2.42}, "neighbours": {"Co": "2 Co at 2.42 Å and 10 Ni (2 at 2.45, 2 at 2.46 and 6 at 2.48 Å) [cuboctahedron]", "Ni1": "6 Ni (2 at 2.42, 2 at 2.45 and 2 at 2.49 Å) and 6 Co (2 at 2.45 and 4 at 2.48 Å) [cuboctahedron]", "Ni2": "8 Ni (2 at 2.45, 4 at 2.48 and 2 at 2.49 Å) and 4 Co (2 at 2.46 and 2 at 2.48 Å) [cuboctahedron]"}, "lowest_mixture_of_other_formulas": [{"formula": "CoNi", "space_group": "Pmma", "share_of_atoms": 0.571, "formation_energy_eV_per_atom": -0.024, "structure_is_from": "our own calculations"}, {"formula": "CoNi8", "space_group": "I4/mmm", "share_of_atoms": 0.429, "formation_energy_eV_per_atom": -0.007, "structure_is_from": "Alexandria"}], "energy_above_that_mixture_meV_per_atom": 14}, "structure": {"cell": {"a": 3.552, "b": 10.348, "c": 3.459}, "sites": [["Co", "4c", 0, 0.0818, 0.25], ["Ni", "4c", 0, 0.4181, 0.25], ["Ni", "4c", 0, 0.7492, 0.25]], "relaxed_in": "r²SCAN", "before_relaxation": {"source": "a calculated one from the Alexandria database", "space_group": "Cmcm", "cell": {"a": 3.537, "b": 10.543, "c": 3.5}, "sites": [["Co", "4c", 0, 0.082, 0.25], ["Ni", "4c", 0, 0.4187, 0.25], ["Ni", "4c", 0, 0.7487, 0.25]]}}, "notes_on_the_results": {"notes": ["Another structure of this formula, one from Alexandria in space group Immm, lies 9 meV per atom below the crystal. That structure has a formation energy of −0.011 eV per atom and 10.6 Å³ per atom, and is listed with 3 atoms in its primitive cell. On its own mesh of k-points, that structure's gap is zero in r²SCAN."]}, "run_times": {"relaxation_and_ground_state": ["The learned potential PET-OMat, first guess at the structure, which DFT may not use (6 atoms): 8 s on 4 vCPUs (AMD EPYC).", "r²SCAN single point, 18 runs: from 7 s (6 atoms, 480 k-points, light settings) to 31 s (6 atoms, 1,350 k-points, spin-polarised) on 4 vCPUs (AMD EPYC), summing to 4.7 min.", "r²SCAN single point, 22 runs (12 atoms, spin-polarised): from 6 s (240 k-points, light settings) to 22 s (270 k-points, light settings) on 16 vCPUs (AMD EPYC), summing to 4.4 min.", "r²SCAN relaxation, 5 runs (spin-polarised): from 11 s (6 atoms, 576 k-points, 5 steps) to 29 s (6 atoms, 576 k-points, 7 steps) on 16 vCPUs (AMD EPYC), summing to 1.8 min.", "r²SCAN single point (6 atoms, 480 k-points, spin-polarised, light settings): 58 s on 4 vCPUs (AMD EPYC).", "r²SCAN single point with band energies (6 atoms, 1,350 k-points, bands at 532 k-points, spin-polarised): 16 s on 16 vCPUs (AMD EPYC).", "Together these used 2.1 vCPU-hours."]}}